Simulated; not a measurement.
{"material": "amorphous P₀.₈Be₀.₂O₁.₃₄N₀.₅₇ on GaN", "family": "amorphous insulators on GaN and silicon carbide", "design": {"channel": "GaN", "host": "P", "guest": "Be", "share": 0.2, "nitrogen": 0.3}, "what": "one cell of amorphous P₀.₈Be₀.₂O₁.₃₄N₀.₅₇", "formula": "Be8N22O55P32", "method": "Quenched from the melt with the learned potential PET-MAD, which also gave the vibrations, and relaxed with its cell in r²SCAN (our DFT code). The gap with vibrations is from one snapshot, so its difference from the gap at rest is noisy. A gap is at Γ. It passes over one filled level for every 20 anions, and up to as many empty ones that are spread over fewer than ten atoms. The optical permittivity is from r²SCAN in VASP.", "check_against_measurements": {"summary": "Barriers for holes were compared with 18 photoemission values from three groups, mostly of simple oxides on GaN. A change of insulator within one group's values was 0.63 eV off, against 1.03 eV for predicting no change, but among the metal oxides alone it was hardly better than predicting no change. Barriers for electrons failed the same check (1.6 eV off, no better than no change), and oxynitrides, the interface's own dipole and the other properties are unchecked.", "properties": {"barrier for holes": {"bar": "missed, with an error in a change of 0.63 eV, where 0.5 was allowed and predicting no change gives 1.03", "least_change_taken_as_resolved": "0.65 eV"}}, "failed": {"barrier for electrons": "an error in a change of 1.63 eV, against a bar of 0.50 and 1.60 for predicting no change"}}, "known_limit": "Against 12 measured cases on GaN and SiC, ten of this method's conduction edges were within about 0.8 eV, as often high as low. MgO's was about 3 eV too low, and that of an oxide of Al and Ti 1.5 eV too high. So a change in the barrier for electrons between insulators was no better than predicting none.", "caveats": ["By our own rule, a cell is partly crystallised if its cations' strongest Bragg peak is over half a perfect crystal's. Glassy ones have 0.15 to 0.4 of it, and some lie between.", "The hybrid's gaps of these glasses can miss those of real films by about 2 eV either way. Silica's is 9.9 eV against a measured 8.9 (Afanas'ev and Stesmans, 2000), and MgO's barriers on GaN are 2.3 eV for holes and 0.1 for electrons, against a measured 1.2 and 2.8 (Supardan and colleagues, 2019)."], "quench_ps": 14.4, "partly_crystallised": false, "density_g_cm3": 2.192, "optical_permittivity_zz": 2.642, "gap_ev": {"r2scan": 4.836, "hse06": 5.862, "dielectric_dependent_pbe0": 7.886, "dielectric_dependent_pbe0_with_vibrations": 7.34}, "cations": {"Be": {"anions_around": 3.625, "median_bond_angstrom": 1.588}, "P": {"anions_around": 3.844, "median_bond_angstrom": 1.575}}, "largest_force_left_ev_angstrom": 0.054, "structure_from_learned_potential": {"lattice_angstrom": [[12.088, 0.0, 0.0], [0.0, 12.088, 0.0], [0.0, 0.0, 12.088]], "sites_fractional": [["O", 0.5117, 0.0027, 0.5656], ["O", 0.1929, 0.915, 0.0113], ["O", 0.7981, 0.6819, 0.7248], ["N", 0.1932, 0.3965, 0.9043], ["P", 0.7649, 0.4889, 0.347], ["P", 0.6318, 0.986, 0.591], ["Be", 0.4799, 0.9959, 0.4307], ["P", 0.4465, 0.7679, 0.3119], ["N", 0.8135, 0.5953, 0.2718], ["O", 0.774, 0.1038, 0.3994], ["O", 0.8916, 0.8847, 0.7416], ["P", 0.4972, 0.8408, 0.0811], ["O", 0.2466, 0.1913, 0.4731], ["O", 0.2838, 0.13, 0.0258], ["Be", 0.7657, 0.8153, 0.7309], ["P", 0.1713, 0.17, 0.0351], ["Be", 0.4612, 0.3459, 0.5884], ["O", 0.6495, 0.1951, 0.9151], ["O", 0.6877, 0.8314, 0.8402], ["P", 0.1707, 0.4873, 0.812], ["O", 0.2479, 0.6056, 0.4423], ["P", 0.7509, 0.549, 0.151], ["O", 0.2491, 0.7729, 0.8743], ["P", 0.3923, 0.552, 0.6886], ["O", 0.9135, 0.7565, 0.1798], ["N", 0.0979, 0.4516, 0.7119], ["P", 0.9304, 0.6711, 0.268], ["O", 0.5705, 0.076, 0.3773], ["O", 0.2951, 0.5216, 0.7674], ["O", 0.6961, 0.0752, 0.2124], ["N", 0.5784, 0.3952, 0.8862], ["O", 0.6797, 0.6295, 0.8871], ["O", 0.3735, 0.6821, 0.651], ["P", 0.769, 0.5859, 0.7988], ["O", 0.7812, 0.7564, 0.0089], ["O", 0.3642, 0.2644, 0.6292], ["N", 0.9757, 0.8834, 0.0226], ["O", 0.7927, 0.9369, 0.1121], ["O", 0.8401, 0.524, 0.0691], ["P", 0.5464, 0.127, 0.8651], ["P", 0.433, 0.3435, 0.3591], ["P", 0.6899, 0.9451, 0.1819], ["O", 0.3851, 0.2283, 0.3188], ["P", 0.654, 0.323, 0.9643], ["N", 0.1009, 0.9489, 0.7267], ["O", 0.776, 0.3488, 0.9563], ["O", 0.6617, 0.5141, 0.4136], ["N", 0.4423, 0.7768, 0.1823], ["P", 0.6258, 0.3366, 0.2106], ["O", 0.5885, 0.0488, 0.7815], ["P", 0.2261, 0.9766, 0.7145], ["P", 0.1437, 0.7084, 0.8139], ["P", 0.0749, 0.9638, 0.0179], ["O", 0.9917, 0.3528, 0.5633], ["N", 0.4016, 0.8785, 0.9934], ["O", 0.507, 0.3835, 0.2593], ["O", 0.2098, 0.1225, 0.2789], ["O", 0.3827, 0.4843, 0.5813], ["P", 0.6685, 0.1303, 0.3256], ["Be", 0.8821, 0.3484, 0.5054], ["N", 0.2655, 0.0811, 0.6576], ["P", 0.0016, 0.898, 0.7936], ["O", 0.5561, 0.3596, 0.6754], ["P", 0.6814, 0.7522, 0.9363], ["O", 0.8632, 0.53, 0.8559], ["O", 0.0317, 0.6061, 0.2742], ["N", 0.1187, 0.7784, 0.4234], ["O", 0.6483, 0.6078, 0.1255], ["P", 0.2673, 0.753, 0.6206], ["O", 0.2894, 0.9697, 0.8343], ["N", 0.51, 0.8592, 0.3883], ["N", 0.7062, 0.8755, 0.2914], ["P", 0.5789, 0.4439, 0.7667], ["P", 0.0981, 0.3358, 0.9652], ["O", 0.3417, 0.4262, 0.3701], ["O", 0.4965, 0.3261, 0.4646], ["Be", 0.8649, 0.4462, 0.9628], ["O", 0.1552, 0.257, 0.6425], ["O", 0.6675, 0.7171, 0.4295], ["N", 0.1281, 0.5971, 0.8713], ["O", 0.3169, 0.7853, 0.3572], ["O", 0.4789, 0.651, 0.35], ["P", 0.9985, 0.8021, 0.4665], ["Be", 0.8587, 0.8301, 0.0838], ["P", 0.2968, 0.1361, 0.3615], ["Be", 0.2844, 0.4817, 0.4733], ["P", 0.2368, 0.7275, 0.4404], ["P", 0.2636, 0.1975, 0.6028], ["N", 0.1632, 0.7126, 0.6841], ["N", 0.7042, 0.9053, 0.506], ["N", 0.7218, 0.4339, 0.2279], ["O", 0.9147, 0.7443, 0.3857], ["P", 0.807, 0.1326, 0.5257], ["O", 0.1812, 0.418, 0.5159], ["N", 0.989, 0.9674, 0.9151], ["P", 0.6458, 0.8371, 0.3988], ["N", 0.6626, 0.2553, 0.3037], ["N", 0.5018, 0.5511, 0.7515], ["O", 0.2956, 0.8773, 0.6498], ["O", 0.6972, 0.0986, 0.5968], ["N", 0.6825, 0.8701, 0.6299], ["Be", 0.5943, 0.6216, 0.3964], ["O", 0.1045, 0.2046, 0.9247], ["O", 0.7014, 0.4942, 0.7348], ["O", 0.1428, 0.2869, 0.0871], ["O", 0.8532, 0.4317, 0.412], ["P", 0.1055, 0.3786, 0.606], ["O", 0.9073, 0.073, 0.5558], ["O", 0.9851, 0.3806, 0.975], ["P", 0.295, 0.8813, 0.9309], ["O", 0.039, 0.7792, 0.8412], ["O", 0.0867, 0.0743, 0.0825], ["O", 0.3606, 0.0364, 0.4003], ["O", 0.566, 0.758, 0.9962], ["O", 0.8, 0.2575, 0.5334], ["N", 0.6068, 0.3134, 0.0869], ["N", 0.5779, 0.9369, 0.1129]]}, "structure_after_r2scan": {"lattice_angstrom": [[11.975, -0.019, -0.189], [-0.019, 12.478, 0.134], [-0.189, 0.134, 11.417]], "sites_fractional": [["O", 0.4968, 0.0148, 0.5898], ["O", 0.2054, 0.9208, 0.0197], ["O", 0.7966, 0.6851, 0.7097], ["N", 0.2068, 0.4022, 0.917], ["P", 0.7538, 0.4934, 0.3603], ["P", 0.6056, 0.0239, 0.6551], ["Be", 0.4765, 0.0001, 0.4335], ["P", 0.4404, 0.7704, 0.3153], ["N", 0.8031, 0.5923, 0.2745], ["O", 0.7673, 0.0995, 0.4232], ["O", 0.8862, 0.8787, 0.7344], ["P", 0.5054, 0.8407, 0.0745], ["O", 0.2534, 0.2058, 0.4625], ["O", 0.2912, 0.1291, 0.0298], ["Be", 0.7725, 0.811, 0.7318], ["P", 0.1782, 0.1687, 0.0377], ["Be", 0.4759, 0.3093, 0.5877], ["O", 0.6439, 0.2034, 0.8866], ["O", 0.6899, 0.8262, 0.8362], ["P", 0.1863, 0.4929, 0.8186], ["O", 0.2344, 0.6088, 0.41], ["P", 0.7539, 0.5341, 0.1471], ["O", 0.2443, 0.7758, 0.8788], ["P", 0.3878, 0.5595, 0.6796], ["O", 0.9173, 0.7546, 0.1998], ["N", 0.1234, 0.4603, 0.7037], ["P", 0.9268, 0.6586, 0.281], ["O", 0.5651, 0.074, 0.3744], ["O", 0.3138, 0.5334, 0.7873], ["O", 0.7062, 0.0713, 0.2163], ["N", 0.5767, 0.4052, 0.8772], ["O", 0.6846, 0.6303, 0.8803], ["O", 0.3736, 0.6908, 0.653], ["P", 0.7742, 0.5896, 0.79], ["O", 0.788, 0.7514, 0.0171], ["O", 0.3796, 0.2411, 0.6398], ["N", 0.9918, 0.8738, 0.0353], ["O", 0.8052, 0.9354, 0.1149], ["O", 0.8525, 0.5083, 0.0754], ["P", 0.566, 0.1084, 0.905], ["P", 0.4228, 0.3406, 0.3435], ["P", 0.7011, 0.9459, 0.1833], ["O", 0.3745, 0.2311, 0.2932], ["P", 0.6584, 0.3349, 0.9545], ["N", 0.0942, 0.9365, 0.7063], ["O", 0.781, 0.3521, 0.939], ["O", 0.6468, 0.5194, 0.4211], ["N", 0.4502, 0.7788, 0.1798], ["P", 0.6282, 0.332, 0.2122], ["O", 0.5837, 0.0354, 0.7911], ["P", 0.2188, 0.9707, 0.6966], ["P", 0.1412, 0.7053, 0.8145], ["P", 0.0819, 0.9622, 0.0197], ["O", 0.9926, 0.3452, 0.58], ["N", 0.4126, 0.8814, 0.9784], ["O", 0.5065, 0.3772, 0.2463], ["O", 0.1989, 0.1216, 0.2688], ["O", 0.3491, 0.5013, 0.5725], ["P", 0.6675, 0.1263, 0.3302], ["Be", 0.8788, 0.3542, 0.5238], ["N", 0.2488, 0.0767, 0.6389], ["P", 0.0013, 0.8896, 0.7855], ["O", 0.5699, 0.3604, 0.6598], ["P", 0.6871, 0.7455, 0.9376], ["O", 0.8724, 0.538, 0.8515], ["O", 0.0243, 0.5893, 0.2834], ["N", 0.1127, 0.7883, 0.4148], ["O", 0.6498, 0.5791, 0.0974], ["P", 0.2635, 0.7524, 0.6121], ["O", 0.282, 0.9679, 0.8251], ["N", 0.5075, 0.8629, 0.3918], ["N", 0.7145, 0.8771, 0.302], ["P", 0.5852, 0.45, 0.747], ["P", 0.1093, 0.3355, 0.9669], ["O", 0.3368, 0.4254, 0.352], ["O", 0.4863, 0.3129, 0.4556], ["Be", 0.8768, 0.4447, 0.958], ["O", 0.1723, 0.2669, 0.6442], ["O", 0.6642, 0.7213, 0.4436], ["N", 0.1339, 0.5964, 0.8771], ["O", 0.3107, 0.7906, 0.3462], ["O", 0.4697, 0.6591, 0.3665], ["P", 0.9956, 0.7967, 0.4709], ["Be", 0.8689, 0.8269, 0.0945], ["P", 0.293, 0.1411, 0.3499], ["Be", 0.2684, 0.4859, 0.4522], ["P", 0.2266, 0.7256, 0.425], ["P", 0.2675, 0.1953, 0.6], ["N", 0.1597, 0.7122, 0.6775], ["N", 0.6642, 0.9146, 0.5191], ["N", 0.7201, 0.4285, 0.2381], ["O", 0.9125, 0.7145, 0.4118], ["P", 0.7968, 0.1437, 0.5511], ["O", 0.1652, 0.4157, 0.4886], ["N", 0.9967, 0.96, 0.9082], ["P", 0.642, 0.8358, 0.4028], ["N", 0.6636, 0.2477, 0.3082], ["N", 0.5122, 0.5528, 0.7173], ["O", 0.2897, 0.8763, 0.6331], ["O", 0.677, 0.1215, 0.6195], ["N", 0.685, 0.9052, 0.626], ["Be", 0.5867, 0.6271, 0.4146], ["O", 0.1161, 0.2116, 0.9178], ["O", 0.7099, 0.4972, 0.7232], ["O", 0.1493, 0.2793, 0.096], ["O", 0.8423, 0.4476, 0.4419], ["P", 0.1121, 0.381, 0.6008], ["O", 0.8863, 0.0813, 0.6072], ["O", 0.9937, 0.3765, 0.9686], ["P", 0.2951, 0.8821, 0.9279], ["O", 0.0335, 0.7723, 0.8371], ["O", 0.0894, 0.0741, 0.0759], ["O", 0.3584, 0.0459, 0.3975], ["O", 0.5718, 0.7535, 0.9975], ["O", 0.7943, 0.2635, 0.5428], ["N", 0.6193, 0.304, 0.0804], ["N", 0.5885, 0.9353, 0.1054]]}, "run_times": ["r²SCAN and HSE06 on the channel's crystal in our DFT code (4 atoms): 11 s on 16 vCPUs (Intel Xeon).", "melt, quench and vibrations of the glass with PET-MAD, 6 runs (117 atoms): 3,061 to 3,992 s each on 4 vCPUs (AMD EPYC).", "r²SCAN relaxation of the glass in our DFT code, 6 runs (117 atoms): 404 to 1,073 s each on 16 vCPUs (Intel Xeon).", "levels of the glass in our DFT code, once with HSE06 and twice with dielectric-dependent PBE0, 6 runs (117 atoms): 162 to 527 s each on 16 vCPUs (AMD EPYC, Intel Xeon).", "melt and quench of the insulator on the channel with PET-MAD, 10 runs (307 atoms): 1,190 to 2,684 s each on 16 vCPUs (AMD EPYC, Intel Xeon).", "r²SCAN relaxation of the stack in our DFT code, 10 runs (397 atoms): 537 to 1,318 s each on 16 vCPUs (AMD EPYC, Intel Xeon)."]}